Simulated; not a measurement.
{"formula": "YbBr3", "space_group": "C2/m", "property": "band gap", "method": {"name": "HSE06, without phonons or spin–orbit coupling", "program": "dft", "known_error": "We have no test on such magnets, and in our tests on 44 magnetic insulators of 3d metals HSE06 missed the measured gap by 0.7 eV on average."}, "notes": ["HSE06 with spin–orbit coupling isn't set up here for magnets.", "Spin–orbit coupling, which is left out, splits a partly filled f shell, and may change this gap markedly.", "Coordinates of k are in the reciprocal axes of the conventional cell.", "The remaining notes are on the crystal's structure and ground state.", "r²SCAN binds trivalent Yb too weakly, by about 0.6 eV for each Yb atom beyond its usual error, and divalent YbCl₂ by 0.4, in our tests against measurement. It also puts Yb's filled 4f levels too high, which narrows the gap of a compound of divalent Yb or closes it.", "The ground state's two gaps alone don't show whether spin–orbit coupling has inverted the bands.", "r²SCAN+rVV10 can choose the wrong magnetic order, or give one to a crystal that really has none."], "caution": "The crystal's structure or ground state is in some doubt; see the notes after the results.", "structure": {"cell": {"a": 7.006, "b": 12.118, "c": 6.613, "beta": 110.62}, "sites": [["Yb", "4g", 0, 0.1662, 0], ["Br", "4i", 0.2364, 0, 0.2511], ["Br", "8j", 0.247, 0.1715, 0.7543]], "relaxed_in": "r²SCAN+rVV10", "starting_structure": "a guess, made by putting other elements into another crystal's structure, and relaxing or resizing it with learned potentials"}, "values": {"band_gap_eV": 2.48, "gap_type": "indirect", "valence_top_at": "Γ", "conduction_bottom_at": "zone-boundary point k = (0, 0, 0.5)", "least_direct_gap_eV": 2.52, "least_direct_gap_at": "zone-boundary point k = (0, 1, 0)", "band_gap_with_spin_orbit_eV": null, "sizes_of_the_largest_moments_within_atomic_spheres_μB": {"Yb": 0.97}}, "ground_state": {"method": "r²SCAN+rVV10", "program": "dft", "energy_above_hull_meV_per_atom": 0, "band_gap_eV": 0.27, "band_gap_with_spin_orbit_eV": 0.17, "magnetic_order": "antiferromagnetic", "kind_of_order_is_decided_in_this_method": false}, "notes_on_the_results": {"notes": ["The remaining notes are on the crystal's structure and ground state.", "The magnetic order is undecided, since the states that were compared may fill their orbitals differently."]}, "run_times": {"this_property": ["HSE06 single point with band energies, 2 runs (8 atoms, 30 k-points, spin-polarised): 5.4 min (bands at 6 k-points) and 6.8 min (bands at 5 k-points) on 16 vCPUs (AMD EPYC)."]}}